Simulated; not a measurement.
{"formula": "La6Ge2AsSe3", "space_group": "C2/m", "property": "plasma frequency and Fermi velocity", "method": {"name": "r²SCAN+rVV10", "program": "The DFT code and BoltzTraP2 26.3.1", "known_error": "In our tests on 28 metals, its plasma frequencies missed the measured ones by 13% in the median and were mostly too high, most of all in the magnets Fe and FeSn, at 1.7 and 2.6 times the measured."}, "notes": ["BoltzTraP2 interpolated the bands from 457 irreducible k-points. The sums over the Fermi surface are at 300 K, without spin–orbit coupling. The plasma frequency is Drude's, unscreened. All electrons are taken to have one mean free path λ, which isn't calculated. Correlations that make electrons heavier are left out."], "structure": {"cell": {"a": 19.026, "b": 4.369, "c": 8.728, "beta": 103.16}, "sites": [["La", "4i", 0.1652, 0, 0.09], ["La", "4i", 0.169, 0, 0.5777], ["La", "4i", 0.4969, 0, 0.754], ["Ge", "4i", 0.3343, 0, 0.6687], ["As", "2a", 0, 0, 0], ["Se", "2c", 0, 0, 0.5], ["Se", "4i", 0.3343, 0, 0.1662]], "relaxed_in": "r²SCAN+rVV10", "starting_structure": "a calculated one from the Alexandria database"}, "values": {"plasma_frequency_eV": 2.67, "rms_fermi_velocity_1e5_m_per_s": 5.94, "resistivity_times_mean_free_path_1e-16_ohm_m2": 41.8, "lowest_plasma_frequency_eV": 2.39, "highest_plasma_frequency_eV": 2.85, "resistivity_times_mean_free_path_along_best_axis_1e-16_ohm_m2": 37.0, "resistivity_times_mean_free_path_along_worst_axis_1e-16_ohm_m2": 51.3}, "ground_state": {"method": "r²SCAN+rVV10", "program": "dft", "energy_above_hull_meV_per_atom": 0, "magnetic_order": "none"}, "notes_on_the_results": {"notes": ["The plasma frequency is 2.85 eV along b, 2.74 at 3° from the normal to the ab plane and 2.39 at 3° from a, with a root mean square of 2.67. On their own k-mesh, these sums have 0.23 states per eV and atom at the Fermi level.", "The resistivity times λ is 37.0 × 10⁻¹⁶ Ω m² along b, 39.6 at 5° from the normal to the ab plane and 51.3 at 5° from a, with a harmonic mean of 41.8."]}, "run_times": {"this_property": ["r²SCAN+rVV10 single point with band energies, 5 runs (12 atoms, 144 k-points): from 16 s (bands at 69 k-points) to 56 s (bands at 320 k-points) on 16 vCPUs (AMD EPYC), summing to 3.2 min.", "BoltzTraP2, band interpolation and Boltzmann transport, 3 runs (12 atoms, 4 bands): from 2 s (69 irreducible k-points) to 3 s (457 irreducible k-points) on 4 vCPUs (AMD EPYC), summing to 8 s.", "Together these used 51 vCPU-minutes."]}}